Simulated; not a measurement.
{"material": "amorphous SiO₂/largely crystalline HfO₂ with an oxide layer of 50% Be and 50% V", "family": "dipole layers between amorphous silica and largely crystalline hafnia", "design": {"dopant": "V", "codopant": "Be", "share": 50}, "added_cations_1e14_per_cm2": {"Be": 3.63, "V": 3.63}, "method": "Learned potentials made this structure. NEP89 quenched the two films, and PET-MAD relaxed them, and then, with every mass set to 25 u, melted the middle of the stack at 5000 K, held it at 3200 K for 4.5 ps, cooled it to 1400 K in 9 ps and then to 100 K, and relaxed it. r²SCAN at 500 eV (PAW, Γ point, dipole correction) then relaxed it for up to 12 steps, towards 0.12 eV/Å. Atoms tagged 0 stayed where the potentials put them, and those tagged 2 moved as one body. The undoped stacks' and crystalline oxides' values were calculated beforehand in the DFT code, with the same PAW files. A threshold shift is the vacuum step of a blank, which is the same stack with a layer of HfO₂, less this stack's.", "check_against_measurements": "This method missed its check: for six elements, differences between mean shifts were 0.32 V off, where 0.25 was allowed and predicting no change gives 0.44. That supports a large change's direction, and not its size. The other quantities are unchecked. No measured shift was compared for Be. No measured shift was compared for V.", "limits": "There is no silicon channel, gate metal or fixed charge, and the layer was put at the interface by hand. The potentials have no explicit long-range electrostatics. PET-MAD's energies favour large dipoles more than r²SCAN's do, so it probably exaggerates differences between layers. The slab's free faces can set its gap. The melt's height is fixed by an assumed volume for each oxide, which the added thickness mostly repeats.", "note": "This is one small glass. Its step scatters from glass to glass by 0.6 to 1.2 V, depending on the layer, so only the mean of many is a prediction. A state's shares are as the DFT code divides it among the atoms, and another division would give other shares.", "zero_of_the_shifts": "The blank only adds HfO₂ to HfO₂, which should shift nothing, yet its vacuum step lies 0.26 ± 0.05 V from that of the stack with no layer, for an unknown cause. So the zero of these shifts is unsure by about that much, and those from the blank were mostly more negative than the measured ones.", "threshold_shift_of_all_cells_V": {"mean": 0.004, "standard_error": 0.084, "cells": 123, "mean_from_the_stack_with_no_layer": 0.261}, "r2SCAN": {"vacuum_step_hafnia_less_silica_eV": -0.196, "slab_gap_eV": 1.479, "highest_filled_state_shares": {"Si": 0.0, "O": 0.95, "Hf": 0.05, "V": 0.0, "Be": 0.0}, "lowest_empty_state_shares": {"Si": 0.01, "O": 0.28, "Hf": 0.0, "V": 0.69, "Be": 0.01}, "threshold_shift_V": -1.284, "largest_force_left_eV_per_angstrom": 0.105, "dopants": {"Be": {"effective_coordination_number": 3.06, "oxygen_bond_angstrom": 1.577, "share_of_its_oxygens_on_Si": 0.45, "share_of_its_oxygens_on_Hf": 0.18}, "V": {"effective_coordination_number": 3.88, "oxygen_bond_angstrom": 1.706, "share_of_its_oxygens_on_Si": 0.2, "share_of_its_oxygens_on_Hf": 0.47}}, "Si_O_Si_bridges": 43, "oxygens_on_one_Si": 10, "O_O_bonds": 0}, "structure_from_the_learned_potentials": {"cell_angstrom": [10.5, 10.5, 29.0], "elements": "Si O Si O O O O O O Si O O Si O O O Si O O O Si O O O Si O O O O O Si O Si Si Si Si Si Si O O O O O Si Si O O O Si O O Si O Si Si O O Si O Si O O O O Si O O O O O Si O O Hf O O O O O O O O Hf Hf O Hf O O Hf O O O O O O O O O Hf Hf Hf Hf Hf Hf Hf O Hf O O O O O Hf Hf Hf Hf O O O Hf O O O Hf O O O Hf O O O O O Hf Hf O O O O Hf O Hf O O O V V O V V O O O Be O O O Be O O O O Be O Be O", "tags": "0010100110000100011111110000010100001110001101101101011001100100011011102112212211121121212121122212121112211112112122112222112222121221121212211111111111111111111111", "positions_angstrom": [[4.132, 8.754, 6.013], [2.688, 8.373, 5.312], [0.245, 9.522, 12.348], [7.721, 10.191, 6.375], [9.747, 9.265, 13.601], [3.812, 10.216, 6.621], [1.936, 1.716, 6.132], [3.506, 3.364, 10.017], [4.201, 9.499, 12.086], [5.612, 3.394, 6.725], [0.353, 2.418, 8.222], [10.269, 0.332, 6.728], [8.254, 7.881, 8.549], [9.399, 2.675, 10.455], [8.756, 3.938, 7.984], [3.432, 5.638, 8.432], [9.342, 2.672, 8.815], [2.669, 0.874, 10.988], [2.835, 7.235, 12.186], [8.752, 2.033, 13.075], [3.946, 8.029, 11.31], [5.948, 4.325, 10.718], [0.552, 2.582, 12.67], [1.485, 6.274, 10.112], [0.407, 1.832, 6.683], [3.043, 1.366, 8.401], [9.001, 9.326, 8.532], [4.945, 4.82, 6.302], [0.233, 7.231, 5.633], [0.388, 8.079, 11.633], [9.237, 6.753, 6.072], [3.344, 8.091, 9.81], [8.638, 3.799, 6.357], [2.546, 6.866, 9.056], [3.883, 5.871, 6.877], [1.753, 7.31, 6.159], [1.341, 6.714, 11.677], [6.147, 3.466, 16.166], [5.127, 1.65, 10.149], [9.83, 2.774, 5.856], [2.514, 5.866, 5.981], [5.71, 3.415, 8.33], [3.185, 3.432, 18.047], [3.037, 0.16, 12.391], [7.04, 8.724, 6.155], [10.093, 1.369, 15.263], [1.699, 9.952, 12.917], [8.46, 1.379, 8.337], [5.155, 3.292, 9.82], [10.117, 0.303, 11.536], [4.424, 7.41, 6.901], [6.985, 7.296, 11.381], [5.634, 8.903, 5.351], [6.059, 4.751, 12.286], [9.86, 1.896, 11.807], [9.16, 6.843, 7.694], [8.917, 5.226, 5.644], [3.482, 1.722, 9.894], [7.879, 7.363, 10.033], [3.354, 1.25, 6.833], [6.888, 8.104, 7.677], [0.871, 5.506, 12.57], [7.098, 3.296, 6.06], [4.581, 2.198, 6.321], [8.854, 0.055, 7.487], [6.476, 0.78, 13.599], [6.604, 3.421, 13.007], [1.863, 7.658, 7.778], [3.649, 6.094, 15.261], [7.257, 8.576, 12.321], [7.243, 2.18, 13.756], [8.114, 7.74, 5.409], [9.21, 1.553, 23.634], [6.962, 1.355, 18.53], [8.103, 4.93, 19.95], [6.401, 1.55, 23.684], [9.211, 5.055, 23.632], [7.943, 8.367, 19.976], [1.471, 3.302, 21.873], [3.966, 8.551, 23.635], [5.338, 8.457, 19.788], [0.641, 2.937, 18.551], [9.629, 0.711, 17.003], [0.005, 10.3, 23.261], [9.012, 4.841, 16.854], [1.686, 4.868, 18.452], [3.961, 1.558, 23.63], [9.632, 6.737, 14.947], [7.838, 1.552, 22.162], [5.694, 10.312, 18.118], [4.002, 6.801, 21.676], [4.744, 3.124, 15.308], [9.216, 8.553, 23.635], [2.845, 1.523, 19.986], [1.104, 5.261, 16.464], [3.958, 5.055, 23.636], [6.4, 5.051, 23.686], [3.996, 3.308, 21.675], [4.488, 3.467, 19.599], [5.255, 6.802, 23.261], [6.791, 8.59, 18.335], [2.589, 5.053, 22.159], [9.327, 3.381, 19.538], [9.133, 6.76, 19.524], [4.174, 6.791, 19.534], [6.721, 3.302, 21.872], [0.008, 6.802, 23.257], [3.572, 1.22, 13.493], [10.283, 3.974, 14.471], [8.092, 1.785, 20.109], [8.687, 2.322, 17.805], [9.247, 3.301, 21.678], [6.256, 9.364, 13.789], [2.138, 1.617, 18.125], [7.838, 5.052, 22.161], [4.297, 10.306, 19.616], [9.25, 10.3, 21.677], [1.151, 5.052, 23.683], [0.068, 7.83, 18.72], [1.718, 8.704, 18.185], [1.15, 1.551, 23.688], [6.407, 8.553, 23.687], [6.724, 10.301, 21.869], [5.25, 3.302, 23.259], [5.344, 5.216, 19.371], [2.477, 8.362, 16.261], [6.726, 6.803, 21.875], [5.258, 10.3, 23.259], [1.474, 10.302, 21.873], [4.0, 10.299, 21.678], [2.769, 8.663, 19.955], [9.25, 6.803, 21.675], [10.059, 9.127, 16.247], [2.593, 8.553, 22.161], [2.587, 1.552, 22.162], [3.129, 10.347, 17.987], [2.896, 4.975, 20.093], [1.477, 6.804, 21.867], [4.706, 5.186, 12.962], [0.001, 3.301, 23.261], [7.561, 8.795, 15.204], [7.842, 8.552, 22.162], [1.157, 8.55, 23.684], [2.602, 6.706, 18.234], [5.399, 1.628, 19.858], [9.249, 8.435, 15.022], [3.266, 2.516, 14.685], [5.014, 7.54, 17.395], [3.956, 7.589, 15.984], [10.141, 5.193, 15.687], [2.526, 3.931, 13.975], [0.666, 0.163, 18.091], [7.843, 6.897, 17.814], [10.1, 2.399, 14.181], [0.049, 5.181, 19.51], [4.761, 8.552, 14.761], [5.917, 2.879, 17.657], [0.97, 4.116, 13.22], [6.492, 5.009, 16.186], [5.382, 7.354, 11.111], [2.374, 1.916, 15.921], [7.201, 5.928, 12.23], [3.644, 5.191, 14.0], [7.253, 2.54, 15.344], [7.6, 5.634, 16.991], [8.056, 10.208, 17.74]]}, "structure_after_r2SCAN": {"cell_angstrom": [10.5, 10.5, 29.0], "elements": "Si O Si O O O O O O Si O O Si O O O Si O O O Si O O O Si O O O O O Si O Si Si Si Si Si Si O O O O O Si Si O O O Si O O Si O Si Si O O Si O Si O O O O Si O O O O O Si O O Hf O O O O O O O O Hf Hf O Hf O O Hf O O O O O O O O O Hf Hf Hf Hf Hf Hf Hf O Hf O O O O O Hf Hf Hf Hf O O O Hf O O O Hf O O O Hf O O O O O Hf Hf O O O O Hf O Hf O O O V V O V V O O O Be O O O Be O O O O Be O Be O", "tags": "0010100110000100011111110000010100001110001101101101011001100100011011102112212211121121212121122212121112211112112122112222112222121221121212211111111111111111111111", "positions_angstrom": [[4.132, 8.754, 6.013], [2.688, 8.373, 5.312], [0.35, 9.576, 12.353], [7.721, 10.191, 6.375], [9.8, 9.343, 13.564], [3.812, 10.216, 6.621], [1.936, 1.716, 6.132], [3.489, 3.359, 10.008], [4.271, 9.495, 12.051], [5.612, 3.394, 6.725], [0.353, 2.418, 8.222], [10.269, 0.332, 6.728], [8.254, 7.881, 8.549], [9.428, 2.688, 10.444], [8.756, 3.938, 7.984], [3.432, 5.638, 8.432], [9.342, 2.672, 8.815], [2.716, 0.846, 10.976], [2.927, 7.217, 12.175], [8.89, 2.063, 13.054], [4.017, 8.021, 11.287], [5.902, 4.401, 10.672], [0.677, 2.649, 12.597], [1.501, 6.289, 10.126], [0.407, 1.832, 6.683], [3.043, 1.366, 8.401], [9.001, 9.326, 8.532], [4.945, 4.82, 6.302], [0.233, 7.231, 5.633], [0.501, 8.13, 11.645], [9.237, 6.753, 6.072], [3.386, 8.074, 9.796], [8.638, 3.799, 6.357], [2.546, 6.866, 9.056], [3.883, 5.871, 6.877], [1.753, 7.31, 6.159], [1.412, 6.745, 11.692], [6.32, 3.578, 16.099], [5.143, 1.681, 10.15], [9.83, 2.774, 5.856], [2.514, 5.866, 5.981], [5.71, 3.415, 8.33], [3.417, 3.517, 17.977], [3.132, 0.163, 12.386], [7.04, 8.724, 6.155], [10.288, 1.382, 15.193], [1.798, 9.983, 12.959], [8.46, 1.379, 8.337], [5.138, 3.32, 9.814], [10.26, 0.348, 11.503], [4.424, 7.41, 6.901], [7.05, 7.281, 11.382], [5.634, 8.903, 5.351], [6.137, 4.746, 12.246], [9.976, 1.937, 11.779], [9.16, 6.843, 7.694], [8.917, 5.226, 5.644], [3.502, 1.719, 9.891], [7.924, 7.361, 10.028], [3.354, 1.25, 6.833], [6.888, 8.104, 7.677], [0.944, 5.549, 12.599], [7.098, 3.296, 6.06], [4.581, 2.198, 6.321], [8.854, 0.055, 7.487], [6.627, 0.798, 13.629], [6.695, 3.353, 12.825], [1.863, 7.658, 7.778], [3.759, 6.127, 15.276], [7.334, 8.54, 12.341], [7.374, 2.215, 13.696], [8.114, 7.74, 5.409], [9.478, 1.654, 23.583], [7.205, 1.461, 18.476], [8.359, 5.028, 19.89], [6.669, 1.652, 23.634], [9.479, 5.156, 23.581], [8.209, 8.474, 19.905], [1.739, 3.403, 21.822], [4.234, 8.653, 23.584], [5.59, 8.54, 19.728], [0.88, 3.02, 18.515], [9.864, 0.782, 16.964], [0.273, 10.401, 23.21], [9.152, 4.91, 16.793], [1.933, 4.968, 18.387], [4.229, 1.659, 23.579], [9.742, 6.787, 14.887], [8.106, 1.654, 22.11], [5.942, 10.41, 18.082], [4.27, 6.902, 21.625], [4.913, 3.203, 15.248], [9.485, 8.655, 23.584], [3.094, 1.637, 19.942], [1.239, 5.358, 16.425], [4.226, 5.156, 23.585], [6.668, 5.152, 23.635], [4.264, 3.41, 21.624], [4.72, 3.554, 19.552], [5.523, 6.903, 23.21], [7.048, 8.691, 18.29], [2.858, 5.154, 22.108], [9.574, 3.475, 19.493], [9.377, 6.851, 19.472], [4.428, 6.876, 19.492], [6.989, 3.404, 21.821], [0.276, 6.903, 23.206], [3.722, 1.248, 13.437], [10.429, 3.99, 14.459], [8.345, 1.88, 20.048], [8.933, 2.403, 17.733], [9.515, 3.402, 21.627], [6.376, 9.385, 13.795], [2.376, 1.71, 18.101], [8.106, 5.154, 22.11], [4.554, 10.397, 19.572], [9.518, 10.402, 21.626], [1.419, 5.154, 23.632], [0.313, 7.895, 18.626], [1.956, 8.805, 18.16], [1.419, 1.652, 23.638], [6.675, 8.655, 23.636], [6.992, 10.402, 21.818], [5.518, 3.404, 23.208], [5.591, 5.298, 19.33], [2.649, 8.468, 16.234], [6.994, 6.905, 21.824], [5.526, 10.402, 23.208], [1.742, 10.404, 21.822], [4.269, 10.4, 21.627], [3.018, 8.74, 19.908], [9.519, 6.905, 21.624], [10.183, 9.176, 16.186], [2.861, 8.654, 22.11], [2.855, 1.654, 22.111], [3.382, 10.453, 17.95], [3.135, 5.072, 20.028], [1.745, 6.905, 21.816], [4.844, 5.204, 13.01], [0.269, 3.402, 23.21], [7.66, 8.834, 15.216], [8.11, 8.654, 22.111], [1.426, 8.652, 23.633], [2.875, 6.787, 18.148], [5.643, 1.732, 19.803], [9.35, 8.482, 14.991], [3.445, 2.56, 14.629], [5.235, 7.641, 17.325], [4.103, 7.626, 15.988], [10.286, 5.255, 15.637], [2.664, 3.958, 13.939], [0.914, 0.23, 18.027], [8.062, 6.985, 17.756], [10.223, 2.433, 14.151], [0.292, 5.273, 19.427], [4.874, 8.551, 14.711], [6.147, 2.968, 17.581], [1.079, 4.146, 13.202], [6.642, 5.128, 16.122], [5.454, 7.351, 11.089], [2.562, 1.973, 15.866], [7.3, 5.895, 12.18], [3.765, 5.23, 14.026], [7.432, 2.697, 15.245], [7.758, 5.728, 16.948], [8.282, 10.304, 17.672]]}, "run_times": ["melt and quench of 2 cells with the learned potential PET-MAD, 64 runs (166 atoms): 1,975 to 5,824 s each on 4 vCPUs (AMD EPYC, Intel Xeon).", "r²SCAN relaxation, 127 runs (166 atoms): 112 to 1,187 s each on 16 vCPUs (AMD EPYC, Intel Xeon).", "HSE06 single point, 4 runs (166 atoms): 580 to 856 s each on 16 vCPUs (AMD EPYC, Intel Xeon)."]}